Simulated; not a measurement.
{"formula": "MgAg8Sn2", "space_group": "C2/m", "property": "Bader charges", "method": {"name": "r²SCAN, with Bader's analysis of the density", "program": "our DFT code", "known_error": "In our tests on over 100 crystals, our DFT code's and VASP's mean charges of an element differed by 0.01 e in the median, and by about 0.3 e at most, in perchlorates, where our DFT code's match a calculation with all the electrons."}, "notes": ["Sites are numbered by element in the order of the structure's list, and are given only where an element's atoms differ by 0.05 e or more.", "A Bader charge is not an oxidation state: in a salt it's usually smaller, and in an alloy it also counts how the atoms share the space.", "Our own script averages the atoms' charges, and gives any maximum of the density on a bond between two like atoms of a non-metal or metalloid to those atoms.", "Electrons between the atoms, as in an electride, count as an atom's unless the density has a maximum there.", "The values leave out spin–orbit coupling.", "The remaining notes are on the crystal's structure and ground state.", "r²SCAN puts grey tin, the reference for Sn, about 0.1 eV per atom too far below white tin, the metal (against the real difference in Mehl et al., arXiv:2010.07168). So a metal's formation energy can be about 0.1 eV too high for each Sn atom, as our fit to measured intermetallics also finds, with a wide scatter. That changes its energy above the hull only where elemental Sn is a competing phase."], "structure": {"cell": {"a": 15.372, "b": 4.173, "c": 6.62, "beta": 105.32}, "sites": [["Mg", "2a", 0, 0, 0], ["Ag", "4i", 0.0857, 0, 0.4537], ["Ag", "4i", 0.1775, 0, 0.9176], ["Ag", "4i", 0.3688, 0, 0.8175], ["Ag", "4i", 0.4563, 0, 0.2677], ["Sn", "4i", 0.277, 0, 0.3502]], "relaxed_in": "r²SCAN", "starting_structure": "a calculated one from the Alexandria database"}, "values": {"mean_charges_e": {"Mg": 1.57, "Ag": -0.24, "Sn": 0.19}, "charges_of_unlike_sites_e": {"Ag1": -0.17, "Ag2": -0.22, "Ag3": -0.31, "Ag4": -0.27}, "mean_basin_volumes_Å3": {"Mg": 6.3, "Ag": 19.5, "Sn": 21.2}}, "ground_state": {"method": "r²SCAN", "program": "our DFT code", "energy_above_hull_meV_per_atom": 41, "magnetic_order": "none"}, "run_times": {"this_property": ["Our DFT code, r²SCAN single point with Bader charges (11 atoms, 450 k-points): 12 s on 16 vCPUs (AMD EPYC)."]}}